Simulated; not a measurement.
{"film": "amorphous In–Ga–Zn oxide (In:Ga:Zn = 2:1:3)", "defect": "two H in an oxygen vacancy", "series": "Pairs of H in oxygen vacancies in amorphous In–Ga–Zn oxide (In:Ga:Zn = 2:1:3), from site to site", "method": "Plane-wave PAW DFT in our DFT code, at the one k-point (¼, ¼, ¼) and at the film's own fixed lattice. r²SCAN found the structures, with the middle of a smooth cutoff at 330 eV in the searches and then at 540 eV. HSE06, DD-PBE0 and HISS are single points at those structures, at 510 eV. DD-PBE0 has 1/ε∞ = 0.26 of exact exchange, by the film's calculated ε∞, and HISS is a double range-separated hybrid. An even number of electrons was relaxed without spin, and then tested for a lower magnetic state in r²SCAN, but in the hybrids only at saddles with a narrow gap. \"HSE06, relaxed\" is no single point, but has each structure converged again in HSE06. At each charge DFT relaxed starting structures about the site, and for a full shell that stayed there a learned potential proposed more. The lowest form at the site was taken, which needn't be the lowest in the cell. Where hops were searched, it then settled, step by step, into any lower minimum that it reaches with its electrons kept, either over less than 0.2 eV or, if that minimum is no hop away, by a way no higher than its lowest hop. Values are for the settled form unless they say otherwise. At charge 0 only forms with both H on metals were searched, and others may lie lower. At +2, which was searched less widely, the pair is H₂, or one H on metal with a hydroxyl near it. A formation energy has the Fermi level at the conduction edge, counts O from ½O₂ and H from ½H₂ at rest, and has Kumagai and Oba's correction for a charge's images. A level (q/q′) is the Fermi level at which those charges tie. Levels are counted from the same method's conduction edge in the perfect cell, with its atoms at rest, so a negative one is in the gap and a positive one in the band. That edge is at Γ, from a 2×2×2 mesh. Electrons that spread over more than a quarter of the atoms are the band's, and give no value. Atoms' shares and charges, lengths and harmonic wavenumbers are r²SCAN's. A free energy adds the ideal gas and three modes for each atom that comes or goes, and no other change in the film's vibrations or edges. To see whether the glass itself had relaxed, each full shell's form was undone, with any missing O put back in the best of up to 25 holes. A form one hop away wasn't, and may include such a gain. It's the end of one of the lowest few hops, and others may end lower. In, Ga and Zn count as bonded to O within 2.65, 2.35 and 2.5 Å, and to H within 2.45, 2.2 and 2.25. A bond to O is broken or made if it passes that by 0.15 Å on both sides. Coordinates are in Å from the O, the vacant site, the H or the middle of two H.", "film's_making": "The film is modelled by 7 cubic, periodic and stoichiometric cells of 162 atoms, with no surface and no hydrogen of their own. A learned potential cooled each from a melt, at 10 K/ps from 1,900 to 700 K, at no pressure. 3 more of this film's cells were dropped for beginning to crystallise. r²SCAN relaxed the cells to zero pressure, though a cube keeps a shear stress of about 1 GPa, and aged them: it put a vacancy (neutral, and +2) or a proton at each O, or a hydride beside each metal atom, relaxed, undid that and relaxed again, and kept any form that was over 0.04 eV lower with no O–O or metal–metal bond. A wider search can still find lower ones. A sputtered or ALD film isn't made so, and its structure may differ.", "known_errors": "At 34 sites r²SCAN's search was repeated with twice the effort and another seed. Of their 60 forms, 49 kept their energy within 0.05 eV. Seven came out lower, by up to 0.4 eV (about 30% of r²SCAN's gap), and four higher, by up to 0.75. Forms in five compositions were relaxed again in cells eight times as large, in r²SCAN at the lower cutoff and with no new search. Some bare vacancies then gave their electrons to the band, and fell by 0.4 to 1.5 eV (30% of r²SCAN's gap or more), so the small cell can hold forms that a film wouldn't. They were all three neutral ones whose filled level lay within 0.3 eV of the conduction edge, three of 13 from there to 0.7, and seven of nine at +1 within 0.6, but none of 13 deeper forms. With electrons kept at the defect, 39 levels moved by 0.05 eV (root mean square; 4% of that gap), and 81 formation energies by 0.06, but 20 others, in which more than five atoms move over 0.5 Å, by 0.18 (15%). At the same structures, 16 r²SCAN levels differed in VASP by 0.04 eV, and 40 formation energies by 0.07 (root mean squares; 3 and 5% of the gap). From each method's conduction edge, 29 levels lay on average 0.57 eV higher in r²SCAN than in the RPA with G₀W₀'s edge, and 0.40 higher in HSE06 (19 and 14% of G₀W₀'s gap). DD-PBE0's and HISS's differed from the RPA's by 2 and 5% of it (root mean squares), though their gaps are 17% wider.", "lab_check": "We found no measured thermodynamic level or formation energy of this defect in an amorphous film, so those and their trends with composition are unchecked. HSE06's gap of amorphous InGaZnO₄ is 21% under measured ones, and DD-PBE0's and HISS's are 8 to 9% over.", "cell": {"atoms": "In24 Ga12 Zn36 O90", "side_Å": 12.63, "film's_density_g/cm³": 6.06}, "site": "cell 2, site 155 (InGaZn2), an O that was chosen at random, apart from its cell's others", "that_O_in_the_perfect_film": {"its_metals_(and_how_many_O_each_has)": "Ga at 1.86 Å (4 O), Zn at 1.99 Å (4 O), Zn at 2.07 Å (4 O), In at 2.24 Å (6 O)", "Bader_charge_e": -1.3, "electron's_potential_energy_over_the_mean_at_O_eV": -0.7, "atoms_within_3.5_Å_xyz": "O 0.00 0.00 0.00; Ga 0.72 0.69 -1.58; Zn -0.11 1.19 1.59; Zn -1.89 -0.48 -0.69; In 1.11 -1.63 1.07; O 0.79 -0.30 2.76; O 0.68 2.53 -1.43; O 2.56 0.47 -1.49; O -0.90 -2.40 1.60; O -2.25 1.15 -1.69; O 1.03 -2.91 -0.50; O -1.73 -2.16 -1.59; O 0.17 0.12 -3.23; O -2.09 1.61 1.96; O -3.26 -0.91 0.62; Zn -1.29 2.96 -1.19; O 1.16 2.57 2.03"}, "cell's_gap_eV": {"r²SCAN": 1.14, "HSE06": 2.24, "DD-PBE0": 3.03, "HISS": 3.15, "HSE06, relaxed": 2.3}, "calculated_static_permittivity_in_the_correction": 14.4, "charges": [{"charge": "+2", "starting_structures": "31, of which 1 went to another place or bonding", "hydrogen_is": "one H on metal and a hydroxyl", "hydrogen": [{"nearest_O_Å": 2.365, "its_metals": "Ga at 1.82 Å (4 O), In at 1.88 Å (5 O)", "other_H_Å": 1.583, "Bader_charge_e": -0.47}, {"nearest_O_Å": 0.98, "next_O_Å": 2.34, "between_those_O_Å": 2.81, "nearest_O's_metals": "Zn at 2.00 Å (4 O), In at 2.14 Å (5 O), In at 2.15 Å (5 O)", "other_H_Å": 1.583, "Bader_charge_e": 0.57}], "has_settled_at_another_O_site": {"its_metals_(and_how_many_O_each_has)": "Zn at 1.95 Å (4 O), Zn at 2.02 Å (5 O), Zn at 2.11 Å (5 O), In at 2.19 Å (5 O)", "Bader_charge_e": -1.3, "electron's_potential_energy_over_the_mean_at_O_eV": 0.07}, "from_the_chosen_site_Å": 1.43, "film's_change": {"furthest_move": "O by 1.99 Å", "move_over_0.5_Å": "5 O", "bonds_broken": "1 In–O, 1 Ga–O and 2 Zn–O", "bonds_made": "1 In–O, 1 Ga–O and 2 Zn–O"}, "atoms_within_3.5_Å_xyz": "H 0.50 0.47 0.39; H -0.50 -0.47 -0.39; O -1.41 -0.81 -0.56; Ga 0.34 1.87 -0.77; In 0.74 -0.62 1.90; O 0.76 -2.20 0.54; O -1.24 2.07 0.33; Zn -2.58 0.75 -0.13; O -0.14 1.34 -2.49; O 2.22 1.69 -0.81; In -1.27 -2.63 0.53; O -1.38 -1.32 2.30; O 2.67 -1.36 -1.39; In -1.59 -1.11 -2.68; Zn -0.72 2.36 2.23; Ga 1.48 -2.81 -1.12; O 2.85 -0.35 1.77; O -0.25 -2.76 -2.04; O 0.17 0.87 3.37", "H's_wavenumbers_cm⁻¹": [3402, 1535, 996, 902, 773, 648], "formation_energy_eV": {"r²SCAN": 3.24, "HSE06": 3.37, "DD-PBE0": 4.06, "HISS": 4.29, "HSE06, relaxed": 3.42}, "of_which_the_images'_correction_in_r²SCAN_eV": 0.34, "to_add_for_a_free_energy_eV": {"for its O, against 0.2 bar of O₂": {"100 °C": -0.39}, "for its H, against 0.05 bar of H₂": {"100 °C": 0.74}, "note": "Those two gases can't be in equilibrium together. In H₂, water sets a far lower potential for O, which wasn't calculated."}}, {"charge": "+1", "starting_structures": "2, of which 1 trapped their charge elsewhere in the film and 1 gave electrons to the conduction band", "no_form": "r²SCAN found none here, and the hybrids weren't tried."}, {"charge": "0", "starting_structures": "39", "hydrogen_is": "two H on metals", "hydrogen": [{"nearest_O_Å": 2.549, "its_metals": "Zn at 1.62 Å (3 O), Zn at 1.74 Å (3 O)", "other_H_Å": 2.195, "Bader_charge_e": -0.46}, {"nearest_O_Å": 2.555, "its_metals": "Ga at 1.61 Å (3 O), In at 2.04 Å (5 O)", "other_H_Å": 2.195, "Bader_charge_e": -0.44}], "from_the_chosen_site_Å": 0.13, "film's_change": {"furthest_move": "O by 0.45 Å", "bonds_made": "1 In–O"}, "atoms_within_3.5_Å_xyz": "H -0.81 0.64 0.38; H 0.81 -0.64 -0.38; Ga 0.90 0.50 -1.51; Zn -1.90 -0.39 -0.50; Zn -0.21 1.24 1.75; In 1.21 -1.77 1.28; O 0.71 2.33 -1.26; O -1.35 -1.97 -1.38; O 0.74 -0.30 2.81; O -0.84 -2.40 1.67; O -2.34 1.07 -1.70; O 0.24 0.09 -3.18; O 2.76 0.52 -1.55; Zn -1.24 2.78 -1.02; O -3.27 -0.92 0.77; O 1.24 -3.26 -0.13", "H's_wavenumbers_cm⁻¹": [1731, 1697, 965, 672, 595, 513], "formation_energy_eV": {"r²SCAN": 4.73, "HSE06": 4.64, "DD-PBE0": 4.64, "HISS": 4.82, "HSE06, relaxed": 4.63}, "to_add_for_a_free_energy_eV": {"for its O, against 0.2 bar of O₂": {"100 °C": -0.39}, "for its H, against 0.05 bar of H₂": {"100 °C": 0.61, "250 °C": 0.85}, "note": "Those two gases can't be in equilibrium together. In H₂, water sets a far lower potential for O, which wasn't calculated."}}], "level_(+2/0)_from_the_conduction_edge_eV": {"r²SCAN": 0.74, "HSE06": 0.63, "DD-PBE0": 0.29, "HISS": 0.27, "HSE06, relaxed": 0.6}, "stable_charge_at_the_conduction_edge,_before_any_hop": {"r²SCAN": "+2", "HSE06": "+2", "DD-PBE0": "+2", "HISS": "+2", "HSE06, relaxed": "+2"}, "those_methods_agree_on_it": true, "formation_energy_of_this_site's_vacancy_with_no_H,_before_any_settling_elsewhere,_by_charge_eV": {"0": {"r²SCAN": 3.4, "HSE06": 3.22, "DD-PBE0": 3.27, "HISS": 3.73, "HSE06, relaxed": 3.13}}, "energy_of_filling_it_from_H₂,_for_each_H,_with_electrons_at_the_conduction_edge_eV": {"from charge 0 to 0": {"r²SCAN": 0.67, "HSE06": 0.71, "DD-PBE0": 0.68, "HISS": 0.54, "HSE06, relaxed": 0.75}}, "note_on_the_runs": "A run of rough relaxations has up to four, with the time of all and the steps of the longest.", "run_times": ["rough r²SCAN relaxations of a search, in our DFT code, 27 runs (162 to 163 atoms): 32 to 476 s each on 8 vCPUs (AMD EPYC, Intel Xeon).", "relaxations with a learned potential, and not DFT, 2 runs (163 atoms): 6 to 9 s each on one shared H100.", "r²SCAN relaxation and single point, in our DFT code, 3 runs (162 to 163 atoms): 204 to 507 s each on 8 vCPUs (AMD EPYC, Intel Xeon).", "single points in HSE06, DD-PBE0, HISS, with the search for lower states, in our DFT code, 2 runs (163 atoms): 41 to 49 s each on one H100.", "HSE06 relaxation and single point, in our DFT code, 2 runs (163 atoms): 29 to 31 s each on one H100.", "r²SCAN force constants by finite differences, in our DFT code, 3 runs (162 to 163 atoms): 189 to 533 s each on 8 vCPUs (AMD EPYC, Intel Xeon).", "rough r²SCAN relaxations of a search, in our DFT code, 2 runs (163 atoms): 136 to 238 s each on 4 vCPUs (AMD EPYC).", "the molecule O₂ in each method, in our DFT code (2 atoms): 46 s on one H200.", "the molecule H₂ in each method, in our DFT code (2 atoms): 46 s on one H200.", "single points in HSE06, DD-PBE0, HISS, with the search for lower states, in our DFT code (162 atoms): 574 s on 16 vCPUs (AMD EPYC).", "HSE06 relaxation and single point, in our DFT code (162 atoms): 355 s on 16 vCPUs (AMD EPYC).", "single points in r²SCAN, HSE06, DD-PBE0, HISS, with the search for lower states, in our DFT code (162 atoms): 3,157 s on 32 vCPUs (Intel Xeon).", "single points in HSE06, with the search for lower states, in our DFT code (162 atoms): 38 s on one H100."]}